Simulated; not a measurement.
{"formula": "LiInGe", "space_group": "F-43m", "property": "Seebeck coefficient against doping and temperature", "of": {"carriers": "electrons"}, "method": {"name": "Boltzmann equation at a constant relaxation time, on r²SCAN's bands with spin–orbit coupling", "program": "The DFT code and BoltzTraP2 26.3.1", "known_error": "In our tests on six undoped semimetals at 300 K, it had the wrong sign in four, and missed the measured coefficients by 9 to 177 μV/K. In later tests with the DFT code on ScAs and WSi₂, whose bands overlap by over 1 eV, it had the right signs, and missed their small coefficients by up to 7 μV/K. In our tests on 18 doped crystals with gaps under 1 eV in r²SCAN, it missed 76 measured coefficients by 24 μV/K in the median, and nine in ten by under 100."}, "notes": ["BoltzTraP2 interpolated the bands from 199 k-points that symmetry leaves distinct, and misses further points near the edges by about 1 meV.", "The undoped values hang on the gap, and the coefficient above all on the assumption that electrons and holes have the same relaxation time.", "Each mass is that of one parabolic band with as many electrons and the same conductivity or Seebeck coefficient. Those are of the electrons alone, and count the undoped crystal's own among them.", "While one sign of carrier conducts, the coefficient depends on how the relaxation time changes with energy, and not on its length. The second set of values has scattering in proportion to the density of states, which in doped crystals missed measurements by more, nearly always falling short, and sometimes had the wrong sign.", "The highest power factor is sought among the dopings of 10¹⁷ to 10²¹ per cm³ that give the coefficient the carriers' own sign, and leave the Fermi level within 0.5 eV of the gap.", "Doping only moves the Fermi level in the static crystal's bands, which is crude at 10²¹ per cm³. Phonon drag and polarons are left out, and whether the crystal can be so doped or so heated isn't calculated."], "caution": "Some of these results are doubtful; see the notes after them.", "values": {"net_doping_per_cm3": [1e+18, 1e+19, 1e+20, 1e+21], "seebeck_coefficient_microvolt_per_K": {"300 K": [-109, -175, -121, null], "600 K": [-108, -242, -196, null], "900 K": [-68, -132, -235, -110]}, "seebeck_coefficient_with_scattering_by_density_of_states_microvolt_per_K": {"300 K": [-19, 53, 57, null], "600 K": [-53, -12, 73, null], "900 K": [-50, -39, 30, -13]}, "conductivity_over_relaxation_time_1e18_per_ohm_m_s": {"300 K": [0.64, 2.5, 16, null], "600 K": [1.5, 2.4, 15, null], "900 K": [4.6, 4.9, 14, 110]}, "undoped_seebeck_coefficient_microvolt_per_K": {"300 K": -57, "600 K": -78, "900 K": -60}, "undoped_seebeck_coefficient_with_scattering_by_density_of_states_microvolt_per_K": {"300 K": -59, "600 K": -58, "900 K": -51}, "undoped_conductivity_over_relaxation_time_1e18_per_ohm_m_s": {"300 K": 0.35, "600 K": 1.4, "900 K": 4.6}, "undoped_carriers_of_each_sign_per_cm3": {"300 K": 3.8e+17, "600 K": 4e+18, "900 K": 1.7e+19}, "fermi_level_above_the_conduction_band_bottom_eV": {"300 K": [0.11, 0.2, 0.29, null], "600 K": [0.07, 0.12, 0.26, null], "900 K": [0.05, 0.07, 0.2, 0.48]}, "conductivity_mass_in_electron_masses": {"300 K": [0.048, 0.11, 0.18, null], "600 K": [0.13, 0.15, 0.19, null], "900 K": [0.19, 0.19, 0.21, 0.26]}, "seebeck_mass_in_electron_masses": {"300 K": [0.046, 0.36, 0.98, null], "600 K": [0.38, 0.55, 1.0, null], "900 K": [0.87, 0.9, 1.1, 1.4]}, "highest_power_factor_over_relaxation_time_1e10_W_per_m_K2_s": {"300 K": 24, "600 K": 70, "900 K": 130}, "doping_at_that_power_factor_per_cm3": {"300 K": 1e+20, "600 K": 4e+20, "900 K": 9e+20}, "seebeck_coefficient_at_that_power_factor_microvolt_per_K": {"300 K": -108, "600 K": -118, "900 K": -114}, "gap_of_these_bands_eV": 0.0}, "structure": {"cell": {"a": 6.319}, "sites": [["Li", "4a", 0, 0, 0], ["In", "4b", 0.5, 0.5, 0.5], ["Ge", "4c", 0.25, 0.25, 0.25]], "relaxed_in": "r²SCAN", "starting_structure": "a calculated one from the Materials Project"}, "ground_state": {"method": "r²SCAN", "program": "dft", "energy_above_hull_meV_per_atom": 0, "magnetic_order": "none"}, "notes_on_the_results": {"notes": ["The undoped crystal's own electrons and holes change the coefficient by 10 μV/K or more up to 10¹⁹ per cm³ at 600 K and up to 10²⁰ at 900 K, and the second set's often at heavier doping and lower temperature too. Those values hang on the gap, and on giving electrons and holes the same relaxation time. r²SCAN can close a real gap.", "The bands have next to no gap or overlap, against a gap or overlap of under 0.05 eV without spin–orbit coupling. A narrow gap or an overlap can change much with the method, and these results with it.", "Within 0.3 eV of their bottom, the conduction bands have minima at Γ (one valley), at L (4 valleys, 0.23 eV higher) and at X (3 valleys, 0.24 eV higher). Valleys with a barrier of under 15 meV between them count as one.", "If the real crystal has a gap, even HSE06 may leave it too narrow or closed, since the structure was relaxed without one, which can move the bonds that set it.", "A null Seebeck coefficient at one doping is where the Fermi level would lie over 0.5 eV beyond the gap, which wasn't calculated.", "The remaining notes are on the crystal's structure and ground state.", "Learned potentials relaxed some other structures of this formula and put them higher, and DFT didn't calculate them, so one may still be lower.", "The ground state's bands, in r²SCAN, touch or overlap only slightly, and that functional can close a real gap."]}, "run_times": {"this_property": ["r²SCAN+SOC single point with band energies, 4 runs (3 atoms, 9×9×9 k-mesh): from 8 s (bands at 35 k-points) to 18 s (bands at 67 k-points) on 4 vCPUs, summing to 54 s.", "BoltzTraP2, band interpolation and Boltzmann transport (3 atoms, 10 bands, 199 irreducible k-points): 23 s on 4 vCPUs (AMD EPYC).", "BoltzTraP2, band interpolation and search for valleys (3 atoms, 10 bands, 199 irreducible k-points): 31 s on 4 vCPUs (AMD EPYC).", "Together these used 7.2 vCPU-minutes."]}}